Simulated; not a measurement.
{"formula": "ScZrTa2C4", "space_group": "I4/mmm", "property": "electric field gradients and quadrupole couplings", "method": {"name": "r²SCAN", "program": "dft", "known_error": "In our tests on 74 crystals, 83 quadrupole couplings of various elements lay typically 10% from the measured ones, and within 25% four times in five, though small ones can be far off."}, "notes": ["The gradients are for atoms at rest. Vzz is the tensor's principal value of largest size. A coupling is the size of eQVzz/h, for the isotope's tabulated quadrupole moment Q (Stone, IAEA, INDC(NDS)-0833, 2021). A site's number counts its element's sites in the structure's order.", "Spin–orbit coupling is left out, which can move the gradients at and beside Ta. In our tests it moved some heavy elements' by next to nothing, and Bi's in Bi₂Se₃ by over half."], "caution": "Some of these results are doubtful; see the notes after them.", "values": {"sites": {"Sc": {"Vzz_1e21_V_per_m2": 0.22, "asymmetry": 0.0, "Vzz_axis": "along c (towards a neighbouring C)", "isotope": "45Sc", "quadrupole_coupling_size_MHz": 1.17, "highest_NQR_line_MHz": 0.251}, "Zr": {"Vzz_1e21_V_per_m2": 0.32, "asymmetry": 0.0, "isotope": "91Zr", "quadrupole_coupling_size_MHz": 1.37, "highest_NQR_line_MHz": 0.411}, "Ta": {"Vzz_1e21_V_per_m2": -10.8, "asymmetry": 0.0, "isotope": "181Ta", "quadrupole_coupling_size_MHz": 827, "highest_NQR_line_MHz": 177}, "C1": {"Vzz_1e21_V_per_m2": -0.14, "asymmetry": 0.87}, "C2": {"Vzz_1e21_V_per_m2": -0.28, "asymmetry": 0.0}}}, "structure": {"cell": {"a": 4.558, "c": 9.056}, "sites": [["Sc", "2a", 0, 0, 0], ["Zr", "2b", 0, 0, 0.5], ["Ta", "4d", 0, 0.5, 0.25], ["C", "4c", 0, 0.5, 0], ["C", "4e", 0, 0, 0.2494]], "relaxed_in": "r²SCAN", "starting_structure": "a calculated one from the Alexandria database"}, "ground_state": {"method": "r²SCAN", "program": "dft", "energy_above_hull_meV_per_atom": 39, "magnetic_order": "none"}, "notes_on_the_results": {"notes": ["At Sc, a coarser mesh of k-points changes the gradient by 11%.", "At Zr, Ta, C1 and C2, a coarser mesh of k-points may change the gradient by up to a quarter, or by 0.04 × 10²¹ V/m² where it is small.", "Where the asymmetry is near 1, Vzz's sign and axis say little."]}, "run_times": {"this_property": ["r²SCAN single point with electric field gradients (8 atoms, 4,500 k-points): 12 s on 16 vCPUs (AMD EPYC).", "r²SCAN single point with electric field gradients (8 atoms, 2,025 k-points): 18 s on 4 vCPUs (AMD EPYC).", "Together these used 4.4 vCPU-minutes."]}}